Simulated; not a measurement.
{"material": "amorphous Nb₂O₅ on monolayer WS₂", "family": "amorphous insulators on monolayer channels", "design": {"channel": "WS2", "host": "Nb", "guest": null, "share": 0.4, "nitrogen": 0}, "what": "one periodic stack of amorphous Nb₂O₅ and monolayer WS₂, with two interfaces", "formula": "Nb32W12H8O84S24", "method": "A stack is periodic, with one perfect trigonal prismatic sheet of 12 formula units between the two faces of a film of the insulator. The film was melted and quenched alone by the learned potential PET-MAD, with every mass set to 25 u, and four hydrogens on each face, which extra anions balance (two H₂O in an oxide). Restraints kept it within 21 Å, the anions apart, and each hydrogen on an anion near its face. That potential, with D3's dispersion, laid the sheet on the film and set the stack's height. Then r²SCAN+rVV10 relaxed its atoms for up to about eight steps at Γ, and r²SCAN at one other k-point lined up the sheet and the film's middle by the potentials at their atoms. The insulator's edges are medians over 6 cells of the glass alone, which PET-MAD quenched and r²SCAN relaxed. They are from PBE0 with 1/ε∞ of exact exchange, in one snapshot of PET-MAD's zero-point and 300 K vibrations. The sheet is cut from the 2H crystal, as r²SCAN+rVV10 relaxes that. Its edges are the free sheet's in HSE06, each moved as spin–orbit coupling moves r²SCAN's. The code is our DFT code, but for the crystal, the spin–orbit shifts and the glass's ε∞, which are VASP's.", "check_against_measurements": {"summary": "This method failed its check, against 20 barriers for holes by photoemission on MoS₂ and WS₂ of one or more layers. A change of insulator was 1.31 eV off (root mean square), where 0.5 was allowed and predicting no change gives 1.28. The values were 1.0 eV off, and the worst, one each of TiO₂ and ZnO, 2.5 eV. Three changes of channel on silica were 0.95 eV off, against 0.57. Six conduction edges by internal photoemission were from 0.4 eV too low to 1.4 eV too high. These figures are from before hydrogen was tethered to the anions in the melt. The channel's gap, which the barrier for electrons subtracts, is unchecked, as are the density, the permittivity and the bonds.", "properties": {}}, "caveats": ["The barriers rest on the dipoles of the film's faces, which the potential and the assumed amount of hydrogen set, and the standard errors leave that out. The potential feels no long-range field, and nothing keeps a film unpolarised. So a stack's barriers are for the film's middle, between faces whose own can differ by 2 eV. An insulator that is grown on a sheet may meet it quite differently, and its screening of the sheet's gap isn't included.", "A stack has a gap if r²SCAN gives it over 0.3 eV at its one k-point. The others are averaged in, and the mean is unsound if they are the majority.", "By our own rule, a cell is partly crystallised if its cations' strongest Bragg peak is over half a perfect crystal's. Glassy ones have 0.15 to 0.4 of it, and some lie between.", "The hybrid's gaps of these glasses can miss those of real films by about 2 eV either way. Silica's is 9.9 eV against a measured 8.9 (Afanas'ev and Stesmans, 2000).", "The quick quench leaves defects in some films, such as molecules of water, or silicon with under four anions."], "this_stack": {"electron_barrier_ev": 0.281, "hole_barrier_ev": 2.898, "r2scan_gap_at_one_k_point_ev": 1.805}, "mean_of_all_stacks": {"electron_barrier_ev": -0.037, "hole_barrier_ev": 3.216, "percent_with_a_gap": 100.0}, "partly_crystallised": false, "strongest_bragg_peak_of_the_cations": 0.288, "closest_pair_across_without_hydrogen": {"atoms": "S–O", "angstrom": 2.87}, "hydrogens_on_no_anion": 0, "oxygens_with_two_or_more_hydrogens": 1, "quench_ps": 13.8, "structure_from_learned_potential": {"lattice_angstrom": [[10.97, 0.0, 0.0], [-5.485, 9.5, 0.0], [0.0, 0.0, 26.436]], "sites_fractional": [["W", 0.1542, 0.658, 0.0607], ["S", 0.8219, 0.3254, 0.0006], ["S", 0.8206, 0.3266, 0.1183], ["W", 0.3213, 0.992, 0.06], ["S", 0.9893, 0.659, 0.0008], ["S", 0.9873, 0.6583, 0.1192], ["W", 0.1552, 0.1583, 0.0598], ["S", 0.8212, 0.8251, 0.0012], ["S", 0.8224, 0.8268, 0.1195], ["W", 0.3213, 0.4914, 0.0607], ["S", 0.9881, 0.1593, 0.0008], ["S", 0.9888, 0.1591, 0.1188], ["W", 0.4876, 0.8245, 0.0604], ["S", 0.1541, 0.4914, 0.002], ["S", 0.1539, 0.4912, 0.1197], ["W", 0.4876, 0.3249, 0.0598], ["S", 0.1549, 0.9917, 0.0007], ["S", 0.1551, 0.9925, 0.1192], ["W", 0.6554, 0.6587, 0.0609], ["S", 0.3213, 0.3265, 0.0009], ["S", 0.3212, 0.3244, 0.1191], ["W", 0.8221, 0.992, 0.06], ["S", 0.4893, 0.6588, 0.0023], ["S", 0.488, 0.6588, 0.1198], ["W", 0.6547, 0.1591, 0.0597], ["S", 0.3206, 0.8235, 0.0017], ["S", 0.3216, 0.8257, 0.1196], ["W", 0.8209, 0.4923, 0.0596], ["S", 0.4881, 0.1584, 0.0005], ["S", 0.4888, 0.1589, 0.1188], ["W", 0.9884, 0.8256, 0.0601], ["S", 0.6539, 0.4926, 0.0009], ["S", 0.6544, 0.4908, 0.1192], ["W", 0.9875, 0.3252, 0.0604], ["S", 0.6544, 0.9907, 0.0011], ["S", 0.6543, 0.9921, 0.1183], ["Nb", 0.0251, 0.9421, 0.5469], ["O", 0.6171, 0.5989, 0.7901], ["O", 0.1463, 0.8165, 0.7726], ["Nb", 0.5613, 0.1519, 0.7623], ["O", 0.73, 0.2599, 0.425], ["O", 0.8604, 0.2442, 0.3297], ["Nb", 0.4142, 0.0993, 0.5338], ["O", 0.3118, 0.2, 0.2624], ["O", 0.9792, 0.4398, 0.3856], ["O", 0.127, 0.4364, 0.2797], ["O", 0.4779, 0.1359, 0.7009], ["Nb", 0.6154, 0.5027, 0.3425], ["O", 0.0352, 0.6309, 0.4605], ["Nb", 0.0154, 0.0222, 0.701], ["O", 0.5033, 0.814, 0.3555], ["O", 0.5272, 0.3709, 0.4121], ["O", 0.795, 0.5675, 0.7167], ["O", 0.1533, 0.6889, 0.5542], ["O", 0.0053, 0.656, 0.6457], ["O", 0.6922, 0.5341, 0.6198], ["O", 0.8099, 0.167, 0.2055], ["O", 0.2311, 0.223, 0.8154], ["Nb", 0.3409, 0.8299, 0.3477], ["O", 0.2795, 0.5109, 0.8084], ["O", 0.8972, 0.7952, 0.588], ["O", 0.3891, 0.1694, 0.6034], ["O", 0.3121, 0.8919, 0.6425], ["Nb", 0.9177, 0.6979, 0.443], ["O", 0.2771, 0.4304, 0.5308], ["O", 0.5841, 0.2895, 0.5367], ["O", 0.875, 0.835, 0.6898], ["O", 0.5942, 0.2988, 0.3328], ["O", 0.3455, 0.7503, 0.2663], ["Nb", 0.8545, 0.6771, 0.6506], ["O", 0.792, 0.9846, 0.8736], ["O", 0.7673, 0.5713, 0.4865], ["O", 0.0157, 0.6455, 0.3042], ["O", 0.2804, 0.932, 0.302], ["O", 0.5483, 0.1232, 0.2599], ["Nb", 0.9947, 0.4586, 0.3127], ["O", 0.4522, 0.9672, 0.5533], ["O", 0.5566, 0.5443, 0.5391], ["Nb", 0.253, 0.3435, 0.2835], ["O", 0.8807, 0.6228, 0.8296], ["O", 0.5841, 0.0014, 0.7936], ["O", 0.1268, 0.9253, 0.8584], ["O", 0.329, 0.5424, 0.9136], ["O", 0.1681, 0.6578, 0.8622], ["O", 0.0295, 0.3727, 0.5594], ["Nb", 0.103, 0.2896, 0.5116], ["O", 0.436, 0.8479, 0.8911], ["O", 0.869, 0.4957, 0.5655], ["O", 0.8104, 0.5946, 0.3848], ["O", 0.2108, 0.9832, 0.5379], ["O", 0.7414, 0.1973, 0.729], ["Nb", 0.1657, 0.5941, 0.4246], ["O", 0.0055, 0.9801, 0.7723], ["Nb", 0.1276, 0.3296, 0.7998], ["Nb", 0.3174, 0.762, 0.5894], ["O", 0.0324, 0.8234, 0.3888], ["Nb", 0.6068, 0.9601, 0.8595], ["O", 0.6021, 0.7623, 0.4644], ["Nb", 0.9308, 0.7503, 0.3273], ["O", 0.8178, 0.8603, 0.3624], ["O", 0.2687, 0.8144, 0.4099], ["O", 0.226, 0.6051, 0.6303], ["O", 0.992, 0.1457, 0.3807], ["O", 0.633, 0.3324, 0.7907], ["O", 0.4577, 0.4388, 0.3018], ["Nb", 0.5515, 0.2058, 0.4041], ["O", 0.1014, 0.392, 0.4485], ["O", 0.9017, 0.0959, 0.6768], ["O", 0.5443, 0.7479, 0.8382], ["O", 0.0006, 0.3827, 0.769], ["O", 0.6461, 0.1312, 0.89], ["O", 0.2192, 0.6183, 0.3541], ["O", 0.4875, 0.0433, 0.3626], ["O", 0.8428, 0.3856, 0.262], ["O", 0.7333, 0.0257, 0.4057], ["O", 0.3066, 0.6483, 0.4701], ["O", 0.3212, 0.4665, 0.2246], ["Nb", 0.0298, 0.5137, 0.5974], ["Nb", 0.0783, 0.7476, 0.8327], ["O", 0.1152, 0.0119, 0.6393], ["O", 0.2247, 0.0831, 0.7217], ["Nb", 0.4512, 0.6069, 0.5033], ["O", 0.7515, 0.624, 0.2952], ["O", 0.4465, 0.7199, 0.5602], ["O", 0.3972, 0.4833, 0.4446], ["Nb", 0.688, 0.4794, 0.5483], ["O", 0.9492, 0.8605, 0.4843], ["O", 0.018, 0.253, 0.8575], ["O", 0.7594, 0.0143, 0.2855], ["Nb", 0.9258, 0.2668, 0.709], ["Nb", 0.9213, 0.0427, 0.3194], ["O", 0.035, 0.1141, 0.5515], ["O", 0.9017, 0.1791, 0.4804], ["O", 0.3871, 0.0783, 0.7988], ["Nb", 0.3998, 0.1305, 0.3032], ["Nb", 0.65, 0.8326, 0.3976], ["O", 0.2005, 0.2108, 0.4643], ["Nb", 0.3173, 0.3112, 0.4114], ["Nb", 0.1984, 0.0486, 0.7967], ["Nb", 0.3417, 0.6475, 0.864], ["O", 0.4335, 0.1139, 0.4625], ["Nb", 0.7304, 0.5319, 0.7814], ["Nb", 0.74, 0.1865, 0.2693], ["O", 0.3319, 0.1659, 0.3665], ["O", 0.2407, 0.3608, 0.3562], ["O", 0.0935, 0.2394, 0.7337], ["Nb", 0.897, 0.2318, 0.4159], ["Nb", 0.3074, 0.0529, 0.657], ["O", 0.9557, 0.3872, 0.657], ["O", 0.9853, 0.9162, 0.2914], ["O", 0.0687, 0.1792, 0.2784], ["O", 0.5853, 0.6299, 0.3758], ["H", 0.3293, 0.6562, 0.2595], ["H", 0.8176, 0.0837, 0.2025], ["H", 0.287, 0.7665, 0.2432], ["H", 0.4137, 0.4879, 0.2136], ["H", 0.6079, 0.1618, 0.9169], ["H", 0.8126, 0.9099, 0.8687], ["H", 0.9423, 0.1585, 0.8668], ["H", 0.5792, 0.6956, 0.8161]]}, "structure_after_r2scan": {"lattice_angstrom": [[10.97, 0.0, 0.0], [-5.485, 9.5, 0.0], [0.0, 0.0, 26.436]], "sites_fractional": [["W", 0.1531, 0.6663, 0.062], ["S", 0.8206, 0.3337, 0.0018], ["S", 0.82, 0.3354, 0.1203], ["W", 0.3202, 1.0, 0.0617], ["S", 0.988, 0.6676, 0.0021], ["S", 0.9862, 0.6666, 0.121], ["W", 0.1545, 0.1668, 0.0613], ["S", 0.8205, 0.8335, 0.0023], ["S", 0.8212, 0.834, 0.1212], ["W", 0.3203, 0.5, 0.0619], ["S", 0.9871, 0.1669, 0.0022], ["S", 0.9887, 0.1672, 0.1206], ["W", 0.4865, 0.833, 0.062], ["S", 0.1532, 0.5, 0.0028], ["S", 0.1533, 0.4995, 0.1215], ["W", 0.487, 0.3336, 0.0614], ["S", 0.1541, 0.0001, 0.002], ["S", 0.154, 0.0005, 0.1211], ["W", 0.6542, 0.6673, 0.062], ["S", 0.3205, 0.3342, 0.0021], ["S", 0.3206, 0.3329, 0.1208], ["W", 0.8206, 0.0001, 0.0616], ["S", 0.4882, 0.6676, 0.0031], ["S", 0.4869, 0.6666, 0.1215], ["W", 0.654, 0.167, 0.0614], ["S", 0.3195, 0.8326, 0.0027], ["S", 0.3198, 0.8334, 0.1214], ["W", 0.8203, 0.5007, 0.0611], ["S", 0.4867, 0.1665, 0.0021], ["S", 0.4875, 0.1672, 0.1209], ["W", 0.9876, 0.834, 0.0616], ["S", 0.6533, 0.5011, 0.0021], ["S", 0.6537, 0.4997, 0.121], ["W", 0.9867, 0.3337, 0.0617], ["S", 0.6533, 0.9988, 0.0023], ["S", 0.6528, 0.9995, 0.1206], ["Nb", 0.0288, 0.9421, 0.5496], ["O", 0.6125, 0.5852, 0.7911], ["O", 0.1458, 0.811, 0.7729], ["Nb", 0.5588, 0.1439, 0.7616], ["O", 0.7285, 0.2509, 0.4245], ["O", 0.8714, 0.2397, 0.3291], ["Nb", 0.4163, 0.0985, 0.5329], ["O", 0.3057, 0.1951, 0.2607], ["O", 0.9764, 0.4378, 0.3861], ["O", 0.1247, 0.431, 0.2773], ["O", 0.475, 0.1323, 0.7007], ["Nb", 0.6185, 0.4973, 0.3438], ["O", 0.0351, 0.6301, 0.4599], ["Nb", 0.0131, 0.0167, 0.7004], ["O", 0.4957, 0.8053, 0.3543], ["O", 0.5272, 0.3639, 0.4125], ["O", 0.7915, 0.5618, 0.7162], ["O", 0.1543, 0.6887, 0.5537], ["O", 0.0076, 0.6526, 0.6466], ["O", 0.6872, 0.5301, 0.6196], ["O", 0.8121, 0.1764, 0.2075], ["O", 0.223, 0.2159, 0.8147], ["Nb", 0.3361, 0.8257, 0.3451], ["O", 0.2774, 0.5077, 0.8077], ["O", 0.8985, 0.7894, 0.5881], ["O", 0.391, 0.1685, 0.6034], ["O", 0.3111, 0.8894, 0.6418], ["Nb", 0.9214, 0.7024, 0.4431], ["O", 0.2766, 0.4283, 0.53], ["O", 0.5839, 0.2896, 0.5348], ["O", 0.8753, 0.8289, 0.6885], ["O", 0.5988, 0.2918, 0.3336], ["O", 0.3445, 0.7495, 0.2652], ["Nb", 0.8533, 0.6696, 0.6503], ["O", 0.7952, 0.9809, 0.868], ["O", 0.7724, 0.5774, 0.488], ["O", 0.0196, 0.6486, 0.3059], ["O", 0.2782, 0.9317, 0.3003], ["O", 0.5443, 0.1225, 0.2591], ["Nb", 0.9998, 0.4593, 0.313], ["O", 0.4568, 0.9691, 0.5532], ["O", 0.5538, 0.541, 0.5381], ["Nb", 0.2503, 0.3385, 0.2845], ["O", 0.8806, 0.618, 0.8287], ["O", 0.5736, 0.9881, 0.7911], ["O", 0.124, 0.9212, 0.8579], ["O", 0.331, 0.5368, 0.9129], ["O", 0.1717, 0.6572, 0.8626], ["O", 0.0302, 0.3746, 0.5572], ["Nb", 0.103, 0.2873, 0.5109], ["O", 0.4419, 0.8451, 0.8915], ["O", 0.8679, 0.4946, 0.5671], ["O", 0.8112, 0.5959, 0.386], ["O", 0.2133, 0.9807, 0.5395], ["O", 0.7391, 0.1895, 0.7276], ["Nb", 0.163, 0.5904, 0.4233], ["O", 0.0023, 0.9718, 0.7712], ["Nb", 0.1255, 0.3275, 0.7999], ["Nb", 0.3185, 0.7608, 0.589], ["O", 0.0317, 0.8286, 0.3891], ["Nb", 0.6081, 0.9542, 0.8571], ["O", 0.6023, 0.7601, 0.4631], ["Nb", 0.9303, 0.7515, 0.3271], ["O", 0.8135, 0.8565, 0.3606], ["O", 0.2613, 0.8078, 0.4072], ["O", 0.2283, 0.603, 0.6293], ["O", 0.9948, 0.1411, 0.3824], ["O", 0.637, 0.3239, 0.7909], ["O", 0.456, 0.421, 0.3058], ["Nb", 0.5498, 0.197, 0.4031], ["O", 0.1011, 0.3871, 0.4474], ["O", 0.8995, 0.0898, 0.6759], ["O", 0.5445, 0.7439, 0.8361], ["O", 0.9976, 0.3782, 0.768], ["O", 0.6545, 0.1317, 0.8828], ["O", 0.2149, 0.6099, 0.3527], ["O", 0.4836, 0.0345, 0.3613], ["O", 0.8403, 0.3873, 0.2669], ["O", 0.7337, 0.0211, 0.4016], ["O", 0.3068, 0.6443, 0.4679], ["O", 0.3407, 0.4804, 0.2316], ["Nb", 0.0314, 0.5132, 0.5973], ["Nb", 0.078, 0.7427, 0.8332], ["O", 0.1134, 0.0088, 0.6373], ["O", 0.2204, 0.0767, 0.7207], ["Nb", 0.451, 0.6056, 0.5016], ["O", 0.7508, 0.6185, 0.2955], ["O", 0.4463, 0.7195, 0.5581], ["O", 0.3992, 0.479, 0.4439], ["Nb", 0.6878, 0.4798, 0.5481], ["O", 0.9562, 0.8632, 0.4865], ["O", 0.0187, 0.2563, 0.8586], ["O", 0.7497, 0.0132, 0.2856], ["Nb", 0.924, 0.2616, 0.708], ["Nb", 0.9132, 0.0436, 0.3209], ["O", 0.0379, 0.1146, 0.552], ["O", 0.8996, 0.1736, 0.4803], ["O", 0.384, 0.0765, 0.7979], ["Nb", 0.3979, 0.13, 0.3014], ["Nb", 0.6448, 0.8261, 0.3955], ["O", 0.2045, 0.2099, 0.4646], ["Nb", 0.3178, 0.3071, 0.4106], ["Nb", 0.195, 0.0426, 0.7967], ["Nb", 0.3439, 0.6442, 0.8642], ["O", 0.4306, 0.1065, 0.4616], ["Nb", 0.7295, 0.5235, 0.7814], ["Nb", 0.7369, 0.1864, 0.2707], ["O", 0.3332, 0.1621, 0.3662], ["O", 0.2365, 0.3569, 0.3559], ["O", 0.0865, 0.2312, 0.7342], ["Nb", 0.8987, 0.2292, 0.4158], ["Nb", 0.3062, 0.0504, 0.6561], ["O", 0.958, 0.3832, 0.6558], ["O", 0.9784, 0.9149, 0.2912], ["O", 0.0646, 0.1762, 0.2804], ["O", 0.5833, 0.6257, 0.3746], ["H", 0.3332, 0.658, 0.256], ["H", 0.8384, 0.1047, 0.2049], ["H", 0.2984, 0.7756, 0.2399], ["H", 0.4382, 0.5082, 0.2253], ["H", 0.6394, 0.1942, 0.904], ["H", 0.8207, 0.909, 0.8648], ["H", 0.9441, 0.1599, 0.8667], ["H", 0.577, 0.6874, 0.8156]]}, "definitions": "The barrier for holes is the channel's valence edge less the insulator's, and that for electrons is the insulator's conduction edge less the channel's. By our own rule, the glass's valence edge passes over one filled level for every 20 anions, which in oxides usually puts it 0.2 to 0.7 eV under the highest, and with nitrogen can put it further. Its conduction edge passes over up to as many empty levels that are spread over fewer than ten atoms.", "run_times": ["r²SCAN and HSE06 on the channel in our DFT code, 2 runs (3 to 12 atoms): 22 to 28 s each on 16 vCPUs (AMD EPYC, Intel Xeon).", "melt, quench and vibrations of the glass with PET-MAD, 6 runs (98 atoms): 1,696 to 1,790 s each on 4 vCPUs (Intel Xeon).", "r²SCAN relaxation of the glass in our DFT code, 6 runs (98 atoms): 217 to 749 s each on 16 vCPUs (AMD EPYC, Intel Xeon).", "levels of the glass in our DFT code, once with HSE06 and twice with dielectric-dependent PBE0, 6 runs (98 atoms): 242 to 459 s each on 16 vCPUs (AMD EPYC).", "melt and quench of the film with PET-MAD, 16 runs (124 atoms): 790 to 2,065 s each on 4 vCPUs (AMD EPYC, Intel Xeon).", "relaxation of the sheet on the film with PET-MAD and D3, 16 runs (160 atoms): 249 to 810 s each on 4 vCPUs (AMD EPYC, Intel Xeon).", "r²SCAN+rVV10 relaxation of the stack in our DFT code, 16 runs (160 atoms): 60 to 149 s each on 16 vCPUs (AMD EPYC, Intel Xeon)."]}